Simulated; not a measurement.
{"series": "Ions by the loss of SH from Al(SH)X2, in the gas", "what_changes": "the ligand X", "about": "These values are gathered from the members' own records, and the series may have further members that aren't given here. A pair of members is compared in the methods that have both. The methods disagree on it if two put it in opposite orders, each by more than any stated margin, and it's otherwise too close to tell if one is within that margin. Signs are counted likewise. A percentage is null where the mean size is within the margin. Agreement between methods doesn't show that they're right.", "quantities": [{"quantity": "the threshold at 0 K of dissociative attachment, with the electron on what is lost, in eV", "methods_and_checks": ["A threshold is the least energy that an electron has to bring for the parts at rest, with no barrier or resonance calculated, and a negative one means that the step gives out energy. Single points in PySCF, in a triple-zeta basis with diffuse functions (quadruple zeta for CCSD(T)), on ωB97X-D3(BJ) structures, with a shared spin–orbit shift and, unless the value is vertical, zero-point energy. A member may never have been made. Each ion has the lowest form that any start reached. Other isomers weren't searched for, and may lie lower. Thresholds of attachment aren't checked against measurements."], "members": [{"member": "e⁻ + AlH2(SH) → AlH2 + SH⁻ (X = H)", "ωB97M-V": 1.92, "PBE0-D3(BJ)": 1.82, "r²SCAN-D4": 1.79, "B2GP-PLYP-D3(BJ)": 1.89, "CCSD(T)": 1.88}, {"member": "e⁻ + AlMe2(SH) → AlMe2 + SH⁻ (X = Me)", "ωB97M-V": 2.02, "PBE0-D3(BJ)": 1.9, "r²SCAN-D4": 1.87, "B2GP-PLYP-D3(BJ)": 1.98, "CCSD(T)": 1.97}, {"member": "e⁻ + AlCl2(SH) → AlCl2 + SH⁻ (X = Cl)", "ωB97M-V": 1.78, "PBE0-D3(BJ)": 1.68, "r²SCAN-D4": 1.65, "B2GP-PLYP-D3(BJ)": 1.75, "CCSD(T)": 1.76}], "agreement": {"margin": 0.05, "all methods": {"on_each_member's_sign": {"agree": 3, "disagree": 0}, "on_each_pair's_order": {"agree": 3, "disagree": 0}}, "PBE0-D3(BJ) against ωB97M-V": {"on_each_member's_sign": {"agree": 3, "disagree": 0}, "on_each_pair's_order": {"agree": 3, "disagree": 0}, "mean_difference": -0.107, "mean_absolute_difference_as_percent_of_the_mean_size": 5.6, "mean_absolute_difference_in_changes_between_members_as_percent_of_their_mean_size": 8.3}, "r²SCAN-D4 against ωB97M-V": {"on_each_member's_sign": {"agree": 3, "disagree": 0}, "on_each_pair's_order": {"agree": 3, "disagree": 0}, "mean_difference": -0.137, "mean_absolute_difference_as_percent_of_the_mean_size": 7.2, "mean_absolute_difference_in_changes_between_members_as_percent_of_their_mean_size": 8.3}, "B2GP-PLYP-D3(BJ) against ωB97M-V": {"on_each_member's_sign": {"agree": 3, "disagree": 0}, "on_each_pair's_order": {"agree": 3, "disagree": 0}, "mean_difference": -0.0333, "mean_absolute_difference_as_percent_of_the_mean_size": 1.7, "mean_absolute_difference_in_changes_between_members_as_percent_of_their_mean_size": 4.2}, "CCSD(T) against ωB97M-V": {"on_each_member's_sign": {"agree": 3, "disagree": 0}, "on_each_pair's_order": {"agree": 3, "disagree": 0}, "mean_difference": -0.0367, "mean_absolute_difference_as_percent_of_the_mean_size": 1.9, "mean_absolute_difference_in_changes_between_members_as_percent_of_their_mean_size": 12.5}}}, {"quantity": "the threshold at 0 K of dissociative ionisation, in eV", "methods_and_checks": ["A threshold is the least energy that an electron has to bring for the parts at rest, with no barrier or resonance calculated, and a negative one means that the step gives out energy. Single points in PySCF, in a triple-zeta basis with diffuse functions (quadruple zeta for CCSD(T)), on ωB97X-D3(BJ) structures, with a shared spin–orbit shift and, unless the value is vertical, zero-point energy. A member may never have been made. Each ion has the lowest form that any start reached. Other isomers weren't searched for, and may lie lower. The check that follows covers only the members that are marked as within it. On 16 measured thresholds of dissociative ionisation (of halomethanes, three hydrides and three carbonyls), ωB97M-V is off by a mean of 0.25 eV (2.1%), which passes the limit of 3% that was set beforehand, as do its trends."], "members": [{"member": "e⁻ + AlH2(SH) → AlH2⁺ + SH + 2 e⁻ (X = H)", "ωB97M-V": 11.15, "PBE0-D3(BJ)": 11.23, "r²SCAN-D4": 11.28, "B2GP-PLYP-D3(BJ)": 11.13, "CCSD(T)": 11.22}, {"member": "e⁻ + AlMe2(SH) → AlMe2⁺ + SH + 2 e⁻ (X = Me)", "ωB97M-V": 10.28, "PBE0-D3(BJ)": 10.29, "r²SCAN-D4": 10.34, "B2GP-PLYP-D3(BJ)": 10.26, "CCSD(T)": 10.39}, {"member": "e⁻ + AlCl2(SH) → AlCl2⁺ + SH + 2 e⁻ (X = Cl)", "ωB97M-V": 11.77, "PBE0-D3(BJ)": 11.81, "r²SCAN-D4": 11.81, "B2GP-PLYP-D3(BJ)": 11.74, "CCSD(T)": 11.83}], "agreement": {"margin": 0.05, "all methods": {"on_each_member's_sign": {"agree": 3, "disagree": 0}, "on_each_pair's_order": {"agree": 3, "disagree": 0}}, "PBE0-D3(BJ) against ωB97M-V": {"on_each_member's_sign": {"agree": 3, "disagree": 0}, "on_each_pair's_order": {"agree": 3, "disagree": 0}, "mean_difference": 0.0433, "mean_absolute_difference_as_percent_of_the_mean_size": 0.4, "mean_absolute_difference_in_changes_between_members_as_percent_of_their_mean_size": 4.7}, "r²SCAN-D4 against ωB97M-V": {"on_each_member's_sign": {"agree": 3, "disagree": 0}, "on_each_pair's_order": {"agree": 3, "disagree": 0}, "mean_difference": 0.0767, "mean_absolute_difference_as_percent_of_the_mean_size": 0.7, "mean_absolute_difference_in_changes_between_members_as_percent_of_their_mean_size": 6.0}, "B2GP-PLYP-D3(BJ) against ωB97M-V": {"on_each_member's_sign": {"agree": 3, "disagree": 0}, "on_each_pair's_order": {"agree": 3, "disagree": 0}, "mean_difference": -0.0233, "mean_absolute_difference_as_percent_of_the_mean_size": 0.2, "mean_absolute_difference_in_changes_between_members_as_percent_of_their_mean_size": 0.7}, "CCSD(T) against ωB97M-V": {"on_each_member's_sign": {"agree": 3, "disagree": 0}, "on_each_pair's_order": {"agree": 3, "disagree": 0}, "mean_difference": 0.08, "mean_absolute_difference_as_percent_of_the_mean_size": 0.7, "mean_absolute_difference_in_changes_between_members_as_percent_of_their_mean_size": 3.4}}}, {"quantity": "the threshold at 0 K of dissociative attachment, with the electron on what remains, in eV", "methods_and_checks": ["A threshold is the least energy that an electron has to bring for the parts at rest, with no barrier or resonance calculated, and a negative one means that the step gives out energy. Single points in PySCF, in a triple-zeta basis with diffuse functions (quadruple zeta for CCSD(T)), on ωB97X-D3(BJ) structures, with a shared spin–orbit shift and, unless the value is vertical, zero-point energy. A member may never have been made. Each ion has the lowest form that any start reached. Other isomers weren't searched for, and may lie lower. Thresholds of attachment aren't checked against measurements."], "members": [{"member": "e⁻ + AlH2(SH) → AlH2⁻ + SH (X = H)", "ωB97M-V": 3.07, "PBE0-D3(BJ)": 3.01, "r²SCAN-D4": 3.06, "B2GP-PLYP-D3(BJ)": 3.14, "CCSD(T)": 3.01}, {"member": "e⁻ + AlMe2(SH) → AlMe2⁻ + SH (X = Me)", "ωB97M-V": 3.35, "PBE0-D3(BJ)": 3.32, "r²SCAN-D4": 3.36, "B2GP-PLYP-D3(BJ)": 3.35, "CCSD(T)": 3.24}, {"member": "e⁻ + AlCl2(SH) → AlCl2⁻ + SH (X = Cl)", "ωB97M-V": 1.61, "PBE0-D3(BJ)": 1.65, "r²SCAN-D4": 1.76, "B2GP-PLYP-D3(BJ)": 1.68, "CCSD(T)": 1.66}], "agreement": {"margin": 0.05, "all methods": {"on_each_member's_sign": {"agree": 3, "disagree": 0}, "on_each_pair's_order": {"agree": 3, "disagree": 0}}, "PBE0-D3(BJ) against ωB97M-V": {"on_each_member's_sign": {"agree": 3, "disagree": 0}, "on_each_pair's_order": {"agree": 3, "disagree": 0}, "mean_difference": -0.0167, "mean_absolute_difference_as_percent_of_the_mean_size": 1.6, "mean_absolute_difference_in_changes_between_members_as_percent_of_their_mean_size": 5.7}, "r²SCAN-D4 against ωB97M-V": {"on_each_member's_sign": {"agree": 3, "disagree": 0}, "on_each_pair's_order": {"agree": 3, "disagree": 0}, "mean_difference": 0.05, "mean_absolute_difference_as_percent_of_the_mean_size": 2.1, "mean_absolute_difference_in_changes_between_members_as_percent_of_their_mean_size": 9.2}, "B2GP-PLYP-D3(BJ) against ωB97M-V": {"on_each_member's_sign": {"agree": 3, "disagree": 0}, "on_each_pair's_order": {"agree": 3, "disagree": 0}, "mean_difference": 0.0467, "mean_absolute_difference_as_percent_of_the_mean_size": 1.7, "mean_absolute_difference_in_changes_between_members_as_percent_of_their_mean_size": 4.0}, "CCSD(T) against ωB97M-V": {"on_each_member's_sign": {"agree": 3, "disagree": 0}, "on_each_pair's_order": {"agree": 3, "disagree": 0}, "mean_difference": -0.04, "mean_absolute_difference_as_percent_of_the_mean_size": 2.7, "mean_absolute_difference_in_changes_between_members_as_percent_of_their_mean_size": 9.2}}}]}